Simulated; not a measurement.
{"formula": "PdF4", "space_group": "Fdd2", "property": "spontaneous polarisation and its reversal", "method": {"name": "r²SCAN, with a search for a non-polar structure from which the Berry phase could be followed, at 0 K", "program": "The DFT code, with our own scripts for that search"}, "notes": ["The reference was relaxed with its symmetry held, and is given with its own axes, origin and order of sites.", "The remaining notes are on the crystal's structure and ground state.", "In our tests on compounds of Rh, Ir, Pd, Pt or Au with oxygen or a halogen, the gap in r²SCAN was typically 30 to 50% narrower than HSE06's, which may itself be too wide."], "caution": "Some of these results are doubtful; see the notes after them.", "structure": {"cell": {"a": 9.159, "b": 9.426, "c": 5.794}, "sites": [["Pd", "8a", 0, 0, 0], ["F", "16b", 0.1132, 0.0894, 0.7807], ["F", "16b", 0.1144, 0.0915, 0.2589]], "relaxed_in": "r²SCAN", "starting_structure": "a measured one from the Crystallography Open Database"}, "values": {"spontaneous_polarisation_μC_per_cm2": null, "switching_barrier_upper_bound_meV_per_atom": null, "polar_well_depth_upper_bound_meV_per_atom": null, "ideal_switching_field_upper_bound_MV_per_cm": null, "reference_energy_above_the_crystal_meV_per_atom": 262, "reference_structure": {"space_group": "I4_1/amd", "origin_choice": 2, "cell": {"a": 6.124, "c": 7.234}, "sites": [["Pd", "4a", 0, 0.75, 0.125], ["F", "16h", 0, 0.06, 0.1527]]}}, "ground_state": {"method": "r²SCAN", "program": "dft", "energy_above_hull_meV_per_atom": 0, "magnetic_order": "none"}, "notes_on_the_results": {"notes": ["No polarisation or barrier is given. The reference is a non-polar structure halfway to the reversed crystal, but it has no gap, or one under 0.15 eV, in r²SCAN (whose gaps are usually too narrow). Routes that move the atoms far, as a large turn of a group does, or that shear the cell much, as sliding layers do, aren't tried.", "Of five possible references that were found, DFT was given only the one that a learned potential, PET-OMat, chose after relaxing each itself. No value here is the potential's.", "With no path to it, a reference this high says little of how firmly the crystal is polar, and no depth is given for the polar well."], "on_the_method": {"known_error": "In our tests on eight crystals a second program repeated the reference's energy within about 4 meV per atom, but those references all had sound paths to their crystals, and lay less than 200 meV per atom above them."}}, "run_times": {"this_property": ["The learned potential PET-OMat, screening of polarisation-switching paths (10 atoms, 5 paths): 31 s on 4 vCPUs (AMD EPYC).", "r²SCAN relaxation (10 atoms, 72 k-points, 23 steps): 56 s on 4 vCPUs (AMD EPYC).", "r²SCAN relaxation (10 atoms, 7×7×7 k-mesh, 6 steps): 9 s on 16 vCPUs (AMD EPYC).", "r²SCAN single point (10 atoms, 9×9×9 k-mesh): 7 s on 4 vCPUs (AMD EPYC).", "Together these used 8.7 vCPU-minutes."]}}